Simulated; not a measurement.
{"formula": "PtGe2Te2Se2", "space_group": "C2/m", "property": "surface energy and band edges", "of": {"face": "(0 0 1)", "termination": "Se, with GeTe at 1.55 Å beneath it as cut"}, "method": {"name": "r²SCAN+rVV10 on a slab, with HSE06 for the band edges that are marked so", "program": "dft", "known_error": "In our tests on ten faces, ionisation energies were on average 0.4 eV off in HSE06 and 0.8 in r²SCAN, and up to 1.1 and 1.7 too low (MgO), and seven faces' affinities 0.3 and 0.4 eV off on average, and up to 0.9 and 1.2; the surface energy is untested."}, "notes": ["Layers, chains or molecules can stay where the learned potential left them, with forces under the limit, so the outer atoms' moves are unsure.", "The cut breaks no bond between nearest neighbours.", "The slab is bare and stoichiometric. A learned potential (PET-OMat) chose its cut and starting positions, from which r²SCAN+rVV10 relaxed it, with its middle held. A reconstruction may have been missed.", "The values leave out spin–orbit coupling.", "The remaining notes are on the crystal's structure and ground state.", "Without spin–orbit coupling, a narrow gap in r²SCAN+rVV10 of a compound of Sb, Te, Hg or Tl can be too wide as well as too narrow."], "structure": {"cell": {"a": 11.452, "b": 3.821, "c": 9.067, "beta": 116.64}, "sites": [["Pt", "2a", 0, 0, 0], ["Ge", "4i", 0.2392, 0, 0.1893], ["Te", "4i", 0.4727, 0, 0.187], ["Se", "4i", 0.1878, 0, 0.6204]], "relaxed_in": "r²SCAN+rVV10", "starting_structure": "a calculated one from the Alexandria database", "slab": {"atoms": 21, "thickness_A": 24.3, "surface_cell": {"a": 3.82, "b": 6.04, "gamma": 108.5}}}, "values": {"surface_energy_J_per_m2": 0.18, "cleavage_energy_meV_per_A2": 22.0, "ionisation_energy_eV": 5.27, "electron_affinity_eV": 5.14, "ionisation_energy_hse06_eV": 5.46, "electron_affinity_hse06_eV": 5.02, "gap_at_face_eV": 0.13, "tensile_surface_stress_averaged_over_directions_N_per_m": 0.3, "outer_atoms_move_out_from_slab_middle_A": {"Se": 0.02}}, "ground_state": {"method": "r²SCAN+rVV10", "program": "dft", "energy_above_hull_meV_per_atom": 61, "magnetic_order": "none"}, "run_times": {"this_property": ["The learned potential PET-OMat, first guess at the structure, which DFT may not use (7 atoms): 19 s on 4 vCPUs (AMD EPYC).", "The learned potential PET-OMat, screening and relaxations of candidate slabs (at most 128 atoms, 13 faces): 3.6 min on 16 vCPUs (Intel Xeon).", "r²SCAN+rVV10 relaxation in a fixed cell, 2 runs (36 k-points, cell with vacuum): 12 s (14 atoms, 5 steps) and 37 s (21 atoms, 4 steps) on 16 vCPUs.", "r²SCAN+rVV10 single point, 2 runs (64 k-points, cell with vacuum): 18 s (21 atoms) and 20 s (14 atoms) on 16 vCPUs.", "r²SCAN+rVV10 single point, 2 runs: 14 s (14 atoms, 15 k-points, cell with vacuum) and 29 s (7 atoms, 320 k-points) on 4 vCPUs (Intel Xeon).", "r²SCAN+rVV10 single point with band energies (21 atoms, 64 k-points, bands at 32 k-points, cell with vacuum): 52 s on 16 vCPUs (Intel Xeon).", "r²SCAN+rVV10 single point with band energies (7 atoms, 108 k-points, bands at 1 k-point): 8 s on 4 vCPUs (Intel Xeon).", "HSE06 single point with band energies, 2 runs (7 atoms, 108 k-points): 29 s (bands at 5 k-points) and 39 s (bands at 7 k-points) on 16 vCPUs (AMD EPYC).", "HSE06 single point (7 atoms, 108 k-points): 77 s on 16 vCPUs (AMD EPYC).", "HSE06 single point (14 atoms, 15 k-points, cell with vacuum): 20 s on 16 vCPUs (AMD EPYC).", "Together these used 2.4 vCPU-hours."]}}